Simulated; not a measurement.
{"formula": "Cs3CuHg2F9", "space_group": "C2/m", "property": "band gap", "method": {"name": "HSE06, without phonons or spin–orbit coupling, but for the values that name the coupling", "program": "dft", "known_error": "In our tests on 44 magnetic insulators of 3d metals, HSE06 missed the measured gap, mostly an edge of absorption, by 0.7 eV on average, and was usually too wide."}, "notes": ["Whether the gap is direct is judged in the zone of the magnetic cell, which is twice as large as the crystal's primitive cell and folds its bands.", "Excitations within a partly filled d shell can absorb light far below this gap.", "That is with the moments along c, and is only an estimate, since a magnet's band edges may be other states in the two methods.", "The remaining notes are on the crystal's structure and ground state.", "r²SCAN can choose the wrong magnetic order, or give one to a crystal that really has none."], "values": {"band_gap_eV": 2.66, "gap_type": "indirect", "least_direct_gap_eV": 3.03, "band_gap_with_spin_orbit_eV": 2.64, "sizes_of_the_largest_moments_within_atomic_spheres_μB": {"Cu": 0.82}}, "structure": {"cell": {"a": 10.849, "b": 6.303, "c": 7.722, "beta": 90.4}, "sites": [["Cs", "2a", 0, 0, 0], ["Cs", "4i", 0.3357, 0, 0.332], ["Cu", "2c", 0, 0, 0.5], ["Hg", "4i", 0.3314, 0, 0.8169], ["F", "2b", 0, 0.5, 0], ["F", "4e", 0.25, 0.25, 0], ["F", "4i", 0.141, 0, 0.6466], ["F", "8j", 0.0838, 0.238, 0.346]], "relaxed_in": "r²SCAN", "starting_structure": "a calculated one from the Alexandria database"}, "ground_state": {"method": "r²SCAN", "program": "dft", "energy_above_hull_meV_per_atom": 18, "band_gap_eV": 0.66, "band_gap_with_spin_orbit_eV": 0.64, "magnetic_order": "antiferromagnetic"}, "notes_on_the_results": {"notes": ["The gap with spin–orbit coupling is HSE06's, less the 0.02 eV that the coupling takes from the gap in r²SCAN on this structure.", "The remaining notes are on the crystal's structure and ground state.", "The crystal's relaxation began in space group P-3m1 with 15 atoms in the primitive cell, and didn't keep that symmetry.", "Against the structure on which the magnetic orders were first compared, the lowest one's relaxation shifts atoms by up to 0.14 Å."]}, "run_times": {"this_property": ["HSE06 single point with band energies (30 atoms, 24 k-points, bands at 3 k-points, spin-polarised): 53 s on 32 vCPUs (Intel Xeon)."]}}